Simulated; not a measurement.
{"formula": "SrAu2SnGe", "space_group": "P4/nmm", "property": "electric field gradients and quadrupole couplings", "method": {"name": "r²SCAN", "program": "dft", "known_error": "These runs use's own PAW data, which differ from the ground state's."}, "notes": ["The gradients are for atoms at rest. Vzz is the tensor's principal value of largest size. A coupling is the size of eQVzz/h, for the isotope's tabulated quadrupole moment Q (Stone, IAEA, INDC(NDS)-0833, 2021). A site's number counts its element's sites in the structure's order.", "Spin–orbit coupling is left out, which can move the gradients at and beside Au and Sn. In our tests it moved some heavy elements' by next to nothing, and Bi's in Bi₂Se₃ by over half."], "caution": "Some of these results are doubtful; see the notes after them.", "values": {"sites": {"Sr": {"Vzz_1e21_V_per_m2": 1.72, "asymmetry": 0.0, "isotope": "87Sr", "quadrupole_coupling_size_MHz": 12.7, "highest_NQR_line_MHz": 2.12}, "Au1": {"Vzz_1e21_V_per_m2": -3.41, "asymmetry": 0.0, "Vzz_axis": "along c", "isotope": "197Au", "quadrupole_coupling_size_MHz": 45.1, "highest_NQR_line_MHz": 22.6}, "Au2": {"Vzz_1e21_V_per_m2": -9.19, "asymmetry": 0.0, "Vzz_axis": "along c (towards a neighbouring Ge)", "isotope": "197Au", "quadrupole_coupling_size_MHz": 122, "highest_NQR_line_MHz": 60.8}, "Sn": {"Vzz_1e21_V_per_m2": -11.1, "asymmetry": 0.0}, "Ge": {"Vzz_1e21_V_per_m2": null}}}, "structure": {"origin_choice": 2, "cell": {"a": 4.569, "c": 11.101}, "sites": [["Sr", "2c", 0.25, 0.25, 0.2305], ["Au", "2a", 0.75, 0.25, 0], ["Au", "2c", 0.25, 0.25, 0.6528], ["Sn", "2b", 0.75, 0.25, 0.5], ["Ge", "2c", 0.25, 0.25, 0.8793]], "relaxed_in": "r²SCAN", "starting_structure": "a calculated one from the Open Quantum Materials Database"}, "ground_state": {"method": "r²SCAN", "program": "dft", "energy_above_hull_meV_per_atom": 0, "magnetic_order": "none"}, "notes_on_the_results": {"notes": ["In 10²¹ V/m², Vzz comes out as −0.05 (asymmetry 0.00) at Ge. That isn't given as a value, since it changes much with the k-points.", "By Löwdin's projections in the DFT code, Au1's d orbitals hold 9.61 electrons, and dxy + dx²−y² − (dxz + dyz)/2 − dz² is +0.01, with z along the axis of Vzz; Au2's d orbitals hold 9.61 electrons, and dxy + dx²−y² − (dxz + dyz)/2 − dz² is +0.03, with z along the axis of Vzz. These counts move charge from anions to cations, so they compare only between sites with like neighbours, and to about 0.03 electron. A positive imbalance makes Vzz more positive, but uneven p orbitals, which aren't counted, often outweigh it.", "The gradient at Au1 and Au2 is less sure than the known error says. Those of linear gold(I) were 11 to 38% too small, and those of square-planar gold(III) up to 1.9 mm/s off, most of all where the measured one is near zero.", "At Sr and Sn, a coarser mesh of k-points may change the gradient by up to a quarter, or by 0.04 × 10²¹ V/m² where it is small."]}, "run_times": {"this_property": ["r²SCAN single point with electric field gradients (10 atoms, 1,620 k-points): 2.3 min on 4 vCPUs (Intel Xeon).", "r²SCAN single point with electric field gradients on a coarser k-mesh as a check (10 atoms, 784 k-points): 2.2 min on 4 vCPUs (Intel Xeon).", "r²SCAN single point (10 atoms, 384 k-points): 33 s on 4 vCPUs (AMD EPYC).", "Together these used 20 vCPU-minutes."]}}